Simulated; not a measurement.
{"film": "amorphous Ga₂O₃", "defect": "a proton", "series": "Protons in whole cells of amorphous In–Ga–Zn oxides, from film to film", "method": "Plane-wave PAW DFT in our DFT code, at the one k-point (¼, ¼, ¼) and at the film's own fixed lattice. r²SCAN found the structures, with the middle of a smooth cutoff at 330 eV in the searches and then at 540 eV. HSE06, DD-PBE0 and HISS are single points at those structures, at 510 eV. DD-PBE0 has 1/ε∞ = 0.307 of exact exchange, by the film's calculated ε∞, and HISS is a double range-separated hybrid. An even number of electrons was relaxed without spin, and then tested for a lower magnetic state in r²SCAN, but not in the hybrids. \"HSE06, relaxed\" has each structure converged again in HSE06. The search alone was at the k-point (½, ½, ½). A site is named by the metals about its O in the perfect film. The proton was relaxed from three starts on every O, and from more on the lower ones, with no anneal of the film. The hydride was relaxed in holes throughout the cell, and again about the lowest. A minimum or a hop wasn't kept if its atoms that move over 0.5 Å are 20 or more, and form a chain across the cell, and so join their own images. A glass can relax for good when it's disturbed. So at low or limiting minima the defect was undone and the film relaxed, and any gain of over 0.05 eV was added back there, and at each minimum that is nearer to that film than to the first. That test can miss a gain, so a low site may still owe some of its depth to one. It can also find a gain that a form hadn't taken, which puts that form too high. At −1, H was also searched throughout the cell as a hydroxyl beside two electrons that metals trap, mostly by drawing two metals together as the O between them made way. That search was at (¼, ¼, ¼), and passed over any form whose undoing left the glass itself lower. Each such form has its own correction for images. It had no hops, so how fast it arises is unknown. The table's energies are r²SCAN single points at 540 eV on the search's structures. An O's lowest minimum may also be one that the search for hops came upon, and the low sites were searched hardest. The cell's lowest were relaxed again at 540 eV. A linear fit of ours, of the hybrids' energies to interatomic distances, then picked any further minima of charge +1 that a hybrid might put under the lowest, and up to three of those were converged too. One was passed over if it lay in another relaxed film, or if its own or a neighbour's undoing showed a gain in r²SCAN, or by that fit one of over half its depth in a hybrid. No value is the fit's. A formation energy has the Fermi level at the same method's conduction edge, with the atoms at rest, counts O from ½O₂ and H from ½H₂, and has Kumagai and Oba's correction for a charge's images, as the mean over the cell's converged structures at that charge. The level is the Fermi level at which the lowest forms that were found at the two charges tie, wherever they lie in the cell. It's counted from that edge, so one in the gap is negative. Lengths, charges and harmonic wavenumbers are r²SCAN's. In, Ga and Zn count as bonded to O within 2.65, 2.35 and 2.5 Å, and to H within 2.45, 2.2 and 2.25. A bond to O is broken or made if it passes that by 0.15 Å on both sides.", "film's_making": "The film is modelled by 8 cubic, periodic and stoichiometric cells of 180 atoms, with no surface and no hydrogen of their own. A learned potential cooled each from a melt, at 10 K/ps from 1,900 to 700 K, at no pressure. r²SCAN relaxed the cells to zero pressure, though a cube keeps a shear stress of about 1 GPa, and aged them: it put a vacancy (neutral, and +2) or a proton at each O, or a hydride beside each metal atom, relaxed, undid that and relaxed again, and kept any form that was over 0.04 eV lower with no O–O or metal–metal bond. A wider search can still find lower ones. A sputtered or ALD film isn't made so, and its structure may differ.", "known_errors": "In six cells of different compositions, r²SCAN's search for the proton went on with more starts at every O and about 70% more hops, which lowered the lowest site in one, by 0.06 eV. An anneal by a learned potential, of 32 ps at up to 900 K, then led to a deeper site in two, by 0.12 and 0.18 eV (9 and 15% of the long-range barrier), or in all six, by up to 0.5, if changes that span the cell count. None of those cells was of lowered density. Some of a site's depth in a hybrid may be a gain of the film's that r²SCAN lacks. The remaining tests were of defects at single sites in such films. Forms in five compositions were relaxed again in cells eight times as large, in r²SCAN at the lower cutoff and with no new search. Some bare vacancies then gave their electrons to the band, and fell by 0.4 to 1.5 eV (30% of r²SCAN's gap or more), so the small cell can hold forms that a film wouldn't. They were all three neutral ones whose filled level lay within 0.3 eV of the conduction edge, three of 13 from there to 0.7, and seven of nine at +1 within 0.6, but none of 13 deeper forms. With electrons kept at the defect, 39 levels moved by 0.05 eV (root mean square; 4% of that gap), and 81 formation energies by 0.06, but 20 others, in which more than five atoms move over 0.5 Å, by 0.18 (15%). At the same structures, 16 r²SCAN levels differed in VASP by 0.04 eV, and 40 formation energies by 0.07 (root mean squares; 3 and 5% of the gap). From each method's conduction edge, 29 levels lay on average 0.57 eV higher in r²SCAN than in the RPA with G₀W₀'s edge, and 0.40 higher in HSE06 (19 and 14% of G₀W₀'s gap). DD-PBE0's and HISS's differed from the RPA's by 2 and 5% of it (root mean squares), though their gaps are 17% wider. Those tests were made before the hydroxyl was searched at −1. With about twice the starts its energy stayed within 0.05 eV at 17 of 24 sites, fell at six, by up to 0.3 eV (about 25% of r²SCAN's gap), and rose at one, by 0.4. A site then also starts from the whole cell's other minima, which lowered about one in eight, by a median of 0.3 eV and up to 1.2. Others may be missed by as much. In cells eight times as large, 20 forms with two electrons trapped beside one H were relaxed again too. Five of the nine whose filled level lay over r²SCAN's conduction edge or within 0.3 eV of it gave them to the band, but none of 11 deeper ones. With their electrons kept, their levels moved by 0.05 eV (root mean square; 3% of r²SCAN's gap). With the hydroxyl, 13 r²SCAN levels differed in VASP by 0.02 eV (2% of the gap), and 11 lay on average 0.57 eV over the RPA's, HSE06's 0.36 over, DD-PBE0's 0.04 under and HISS's 0.06 over (19, 12, 1 and 2% of G₀W₀'s gap). The correction for images puts its whole charge at the H, which by a model of two point charges lowers its level by about 0.02 eV.", "lab_check": "We found no measured thermodynamic level or formation energy of this defect in an amorphous film, so those and their trends with composition are unchecked. r²SCAN and HSE06 make H a shallow donor in crystalline ZnO, In₂O₃ and β-Ga₂O₃, as H or muonium is observed to be, while DD-PBE0 and HISS put its (+1/−1) level 0.3 eV under β-Ga₂O₃'s conduction edge. In dense amorphous InGaZnO₄ each method makes the lowest H⁺ stabler than the lowest H⁻ up to the conduction edge, in all eight cells, and in HSE06 no neutral atom was stable at any of 58 sites, as measured carriers and muons imply. A hydroxyl beside two trapped electrons, which was searched after that check, is stabler than the cell's lowest H⁺ at the edge in one of them in DD-PBE0 and HISS, and in none in r²SCAN or HSE06. With no bar set, H⁻'s filled level there (at the 50 or so sites where it stood out from the valence band) was on average 27% shallower in HSE06 than a measured state that grows with H but may be OH's, and 3 to 6% deeper in HISS and DD-PBE0. Five of hydrogen's harmonic wavenumbers in crystalline ZnO and In₂O₃ were 5.3% from measured ones in r²SCAN (root mean square, with the stretches' anharmonicity taken out), which just misses our bar of 5%. HSE06's gap of amorphous InGaZnO₄ is 21% under measured ones, and DD-PBE0's and HISS's are 8 to 9% over.", "cell": {"name": "cell 5", "atoms": "Ga72 O108", "side_Å": 12.87, "film's_density_g/cm³": 5.26, "defects_per_cm³": "5e+20"}, "table_in_r²SCAN": {"columns": "the O and its metals; and at its lowest minimum, H's distances to that O and to the next in Å, the furthest move of an atom of the film in Å, and the energy. Energies are in eV, over the table's lowest.", "rows": ["72 Ga4 0.971 1.97 0.7 1.22", "73 Ga3 0.990 1.84 0.5 1.62", "74 Ga3 0.980 1.84 0.5 0.71", "75 Ga3 0.975 2.49 1.1 0.96", "76 Ga3 0.971 2.32 0.6 1.10", "77 Ga3 0.976 1.95 1.2 0.62", "78 Ga3 0.987 1.81 0.4 0.91", "79 Ga3 1.006 1.54 0.3 1.36", "80 Ga3 0.989 1.94 0.4 1.86", "81 Ga3 0.968 2.67 0.5 0.74", "82 Ga3 0.972 2.03 0.6 1.18", "83 Ga3 0.981 2.26 0.3 0.69", "84 Ga3 0.971 2.47 0.7 1.11", "85 Ga3 0.991 1.83 1.2 0.96", "86 Ga3 1.005 1.73 0.4 0.47", "87 Ga3 0.981 2.09 0.3 0.67", "88 Ga2 1.025 1.51 0.5 0.39", "89 Ga3 0.979 1.96 1.7 0.63", "90 Ga4 1.007 1.66 0.6 2.66", "91 Ga3 1.020 1.54 0.6 1.11", "92 Ga3 1.018 1.60 0.5 1.05", "93 Ga3 0.998 1.62 0.5 0.54", "94 Ga3 0.972 2.61 0.2 0.82", "95 Ga4 0.991 1.69 0.6 1.15", "96 Ga3 0.970 2.30 1.2 0.98", "97 Ga3 0.969 2.09 0.4 0.99", "98 Ga3 0.976 2.13 0.4 1.14", "99 Ga3 1.028 1.59 0.3 0.85", "100 Ga3 0.981 2.48 0.2 1.10", "101 Ga3 0.990 1.71 0.6 1.03", "103 Ga3 0.969 2.55 0.6 0.19", "104 Ga3 0.976 1.93 0.3 0.97", "105 Ga3 0.974 1.99 0.7 0.92", "106 Ga4 0.976 2.22 0.7 0.78", "107 Ga4 0.982 1.86 0.5 1.59", "108 Ga3 0.983 1.91 0.2 0.83", "109 Ga3 1.004 1.73 0.6 1.40", "110 Ga2 0.985 1.83 0.1 0.06", "111 Ga3 0.974 2.05 0.7 1.00", "112 Ga3 0.969 2.30 0.8 0.68", "113 Ga3 1.001 1.72 0.6 1.21", "114 Ga3 0.986 1.89 0.8 0.80", "115 Ga3 0.982 1.93 0.6 0.70", "116 Ga3 1.030 1.53 0.3 1.12", "117 Ga2 0.973 2.10 0.3 0.62", "118 Ga2 0.987 1.66 0.4 0.50", "119 Ga3 0.994 1.89 0.5 0.64", "121 Ga4 0.985 1.96 0.8 0.87", "122 Ga3 0.974 2.05 0.6 1.30", "123 Ga3 0.969 2.49 0.4 1.25", "124 Ga3 0.972 2.18 0.4 0.93", "125 Ga3 1.002 1.65 0.2 1.03", "126 Ga3 0.973 2.23 0.4 0.94", "127 Ga4 1.010 1.59 0.9 1.15", "128 Ga3 0.987 1.75 0.3 0.54", "129 Ga3 0.972 2.52 1.0 0.58", "130 Ga3 0.978 2.18 0.5 0.78", "131 Ga3 0.983 1.82 0.5 0.62", "132 Ga3 1.030 1.55 0.4 0.92", "133 Ga3 0.974 2.36 1.0 0.20", "134 Ga3 0.972 2.21 0.4 0.32", "135 Ga3 0.983 1.99 0.4 0.31", "136 Ga3 0.980 2.53 0.2 1.14", "137 Ga3 1.017 1.49 0.5 0.83", "138 Ga3 1.037 1.46 0.5 0.03", "139 Ga3 0.982 2.00 0.5 0.64", "140 Ga3 0.982 1.81 0.5 0.12", "141 Ga3 1.013 1.53 0.6 0.97", "142 Ga4 1.057 1.41 1.1 1.34", "143 Ga3 0.990 1.93 0.3 1.13", "144 Ga3 1.024 1.61 0.3 0.89", "145 Ga3 0.983 1.85 0.4 1.34", "146 Ga3 0.981 1.87 0.9 1.42", "147 Ga3 0.979 2.10 0.2 1.34", "148 Ga3 0.977 2.15 0.3 1.30", "149 Ga3 1.023 1.63 0.2 1.28", "150 Ga3 0.988 1.88 0.8 0.99", "151 Ga3 0.982 1.81 1.7 0.25", "152 Ga3 0.984 1.86 0.4 0.70", "153 Ga3 0.972 2.09 0.8 0.79", "154 Ga3 0.990 1.73 0.3 0.92", "155 Ga3 1.030 1.67 0.6 0.84", "156 Ga3 0.977 2.16 0.3 0.49", "157 Ga3 0.980 2.17 0.5 0.89", "158 Ga3 0.979 1.91 0.2 1.23", "159 Ga3 1.008 1.71 0.3 0.76", "160 Ga3 0.974 2.39 0.4 0.29", "161 Ga3 0.987 1.76 1.0 0.56", "162 Ga3 0.977 2.10 0.3 1.49", "163 Ga3 0.994 1.73 0.4 1.21", "164 Ga3 0.990 2.15 0.3 1.33", "165 Ga3 0.974 2.34 0.3 0.56", "166 Ga3 0.998 1.93 0.7 1.67", "167 Ga3 0.980 1.93 0.8 1.16", "168 Ga3 0.992 1.71 0.6 0.92", "169 Ga3 0.967 2.18 0.2 0.88", "170 Ga3 0.989 1.92 0.3 2.03", "171 Ga3 0.976 2.10 0.2 1.48", "172 Ga3 0.987 1.71 1.7 0.82", "173 Ga3 0.983 2.47 0.3 1.29", "174 Ga3 0.974 2.33 0.5 1.48", "175 Ga3 0.976 2.28 0.3 0.80", "177 Ga3 0.989 1.94 0.6 1.04", "178 Ga2 1.009 1.62 0.3 0.00", "179 Ga2 0.976 2.39 0.5 1.20"], "mean_eV": 0.94, "standard_deviation_eV": 0.42, "mean_by_metals_eV": {"Ga2": "0.46 at 6 sites", "Ga3": "0.93 at 91 sites", "Ga4": "1.35 at 8 sites"}}, "O_on_which_no_minimum_was_kept": {"Ga3": 3}, "cell's_gap_eV": {"r²SCAN": 2.28, "HSE06": 3.43, "DD-PBE0": 4.73, "HISS": 4.48, "HSE06, relaxed": 3.5}, "lowest_at_charge_+1": [{"site": "O 178 (Ga2)", "its_metals_in_the_perfect_film_(and_how_many_O_each_has)": "Ga at 1.76 Å (4 O), Ga at 1.83 Å (5 O)", "hydrogen_is": "a hydroxyl", "hydrogen": [{"nearest_O_Å": 1.009, "next_O_Å": 1.62, "between_those_O_Å": 2.61, "nearest_O's_metals": "Ga at 1.86 Å (4 O), Ga at 1.95 Å (5 O)", "Bader_charge_e": 0.63}], "H's_wavenumbers_cm⁻¹": [2877, 1238, 1028], "film's_change": {"furthest_move": "O by 0.27 Å"}, "atoms_within_3.5_Å_xyz": "H 0.00 0.00 0.00; O -0.31 0.92 0.29; O 0.48 -1.54 -0.04; Ga 1.06 1.78 1.21; Ga -1.84 0.59 1.46; O 1.85 0.00 1.78; Ga 0.68 -1.61 1.96; Ga 1.20 -1.55 -1.81; O -0.98 -0.92 2.40; O 0.27 -0.31 -2.89; O 2.65 -0.42 -1.22; O -3.19 -0.51 0.65; Ga 3.30 -0.49 0.49; Ga -2.77 -2.11 -0.11", "formation_energy_eV": {"r²SCAN": -0.44, "HSE06": -0.21, "DD-PBE0": 0.3, "HISS": 0.14, "HSE06, relaxed": -0.18}}, {"site": "O 138 (Ga3)", "its_metals_in_the_perfect_film_(and_how_many_O_each_has)": "Ga at 1.84 Å (5 O), Ga at 1.93 Å (5 O), Ga at 1.94 Å (5 O)", "hydrogen_is": "a hydroxyl", "hydrogen": [{"nearest_O_Å": 1.037, "next_O_Å": 1.46, "between_those_O_Å": 2.48, "nearest_O's_metals": "Ga at 1.95 Å (5 O), Ga at 2.05 Å (5 O)", "Bader_charge_e": 0.64}], "H's_wavenumbers_cm⁻¹": [2356, 1335, 1097], "film's_change": {"furthest_move": "O by 0.51 Å", "move_over_0.5_Å": "1 O"}, "atoms_within_3.5_Å_xyz": "H 0.00 0.00 0.00; O 0.32 -0.99 -0.01; O -0.42 1.35 0.34; Ga 1.12 -1.22 -1.77; Ga 0.57 -1.24 2.01; Ga -1.87 0.99 1.46; O 1.78 0.33 1.84; Ga 0.90 2.16 1.23; O -1.07 -0.57 2.45; O 2.59 -0.13 -1.18; O 0.18 0.00 -2.85; Ga 3.21 -0.14 0.56; Ga -2.79 -1.76 -0.02; O -3.25 -0.14 0.70; O 0.06 -2.93 -1.68; Ga 0.03 -3.40 0.12; O 1.20 -2.92 1.49; O -1.66 -2.98 0.73", "formation_energy_eV": {"r²SCAN": -0.41, "HSE06": -0.21, "DD-PBE0": 0.3, "HISS": 0.1, "HSE06, relaxed": -0.17}}, {"site": "O 110 (Ga2)", "its_metals_in_the_perfect_film_(and_how_many_O_each_has)": "Ga at 1.76 Å (4 O), Ga at 1.78 Å (4 O)", "hydrogen_is": "a hydroxyl", "hydrogen": [{"nearest_O_Å": 0.985, "next_O_Å": 1.83, "between_those_O_Å": 2.72, "nearest_O's_metals": "Ga at 1.87 Å (4 O), Ga at 1.92 Å (4 O)", "Bader_charge_e": 0.65}], "H's_wavenumbers_cm⁻¹": [3360, 1195, 636], "film's_change": {"furthest_move": "Ga by 0.15 Å"}, "atoms_within_3.5_Å_xyz": "H 0.00 0.00 0.00; O 0.37 -0.71 0.57; O -0.16 0.78 -1.64; Ga 2.27 -0.74 0.28; Ga -0.80 -2.06 1.10; O -2.66 0.61 -0.26; Ga -1.97 0.45 -1.98; Ga 1.09 -0.10 -2.69; O 2.38 -0.93 -1.58; O 2.86 0.95 0.58; O 0.85 2.97 -0.02; Ga -0.17 2.76 -1.68; O -2.60 -2.01 0.77", "formation_energy_eV": {"r²SCAN": -0.38, "HSE06": -0.15, "DD-PBE0": 0.38, "HISS": 0.23, "HSE06, relaxed": -0.11}}], "lowest_H⁻_at_charge_−1,_from_164_starts": [{"hydrogen_is": "H on metal", "hydrogen": [{"nearest_O_Å": 2.323, "its_metals": "Ga at 1.54 Å (3 O)", "Bader_charge_e": -0.36}], "H's_wavenumbers_cm⁻¹": [2037, 700, 536], "film's_change": {"furthest_move": "Ga by 0.75 Å", "move_over_0.5_Å": "2 Ga and 2 O", "bonds_broken": "1 Ga–O", "bonds_made": "1 Ga–O"}, "atoms_within_3.5_Å_xyz": "H 0.00 0.00 0.00; Ga 0.72 -0.88 1.05; O 1.03 1.44 -1.50; Ga 2.35 0.23 -1.09; O 2.58 -0.61 0.57; O 0.04 -2.58 0.95; O 0.54 -0.28 2.77; O -2.17 1.88 -0.04; O -2.63 -1.25 0.89; O -0.49 -0.68 -2.95; Ga -0.29 1.38 3.07; Ga 0.04 1.16 -3.20; O 2.36 -1.27 -2.23; Ga -2.86 1.24 -1.57", "formation_energy_eV": {"r²SCAN": 0.29, "HSE06": -0.02, "DD-PBE0": -0.65, "HISS": -0.66, "HSE06, relaxed": -0.05}}, {"hydrogen_is": "H on metal", "hydrogen": [{"nearest_O_Å": 2.572, "its_metals": "Ga at 1.54 Å (3 O)", "Bader_charge_e": -0.37}], "H's_wavenumbers_cm⁻¹": [2006, 679, 599], "film's_change": {"furthest_move": "O by 1.26 Å", "move_over_0.5_Å": "4 O and 1 Ga", "bonds_broken": "2 Ga–O", "bonds_made": "3 Ga–O"}, "atoms_within_3.5_Å_xyz": "H 0.00 0.00 0.00; Ga 0.08 -1.41 -0.61; O -0.62 -0.18 2.49; O -1.49 0.32 -2.32; O 0.36 -2.64 0.87; O 1.51 -1.82 -1.65; O -1.60 -2.15 -1.09; Ga 0.67 -1.54 2.36; O 2.21 -0.52 2.12; O -1.51 2.73 -0.18; Ga -2.11 1.95 -1.79; O 1.04 2.39 2.29", "formation_energy_eV": {"r²SCAN": 0.3, "HSE06": 0.07, "DD-PBE0": -0.5, "HISS": -0.39, "HSE06, relaxed": 0.04}}], "level_(+1/−1)_with_H⁻_alone_at_−1,_from_the_conduction_edge_eV": {"r²SCAN": 0.36, "HSE06": 0.09, "DD-PBE0": -0.48, "HISS": -0.38, "HSE06, relaxed": 0.06}, "methods_agree_on_its_sign": false, "lowest_hydroxyls_beside_two_trapped_electrons_at_charge_−1,_from_341_starts": [{"hydrogen_is": "a hydroxyl", "hydrogen": [{"nearest_O_Å": 0.976, "next_O_Å": 1.99, "between_those_O_Å": 2.87, "nearest_O's_metals": "Ga at 1.92 Å (5 O), Ga at 1.96 Å (3 O)", "Bader_charge_e": 0.61}], "trapped_electrons": {"of_the_highest_filled_level": "Ga with 3 O has 24% (and gains 0.67 e), Ga with 3 O has 16% (and gains 0.51 e)", "closest_of_those_metals": "Ga–Ga at 2.45 Å, against 3.43 in the perfect film"}, "H's_wavenumbers_cm⁻¹": [3548, 972, 727], "film's_change": {"furthest_move": "O by 1.40 Å", "move_over_0.5_Å": "3 O and 1 Ga", "bonds_broken": "4 Ga–O", "bonds_made": "3 Ga–O"}, "atoms_within_3.5_Å_xyz": "H 0.00 0.00 0.00; O -0.56 0.78 0.19; O 0.17 -1.96 -0.24; Ga -2.10 0.24 1.21; O 1.76 -0.72 1.64; Ga 0.30 2.18 1.26; Ga 0.41 -1.98 1.79; O -1.30 -1.31 2.16; Ga 0.91 -1.93 -1.97; O 2.42 -0.89 -1.41; O -0.01 -0.67 -3.01; O 0.38 1.13 2.85; O 2.03 2.35 0.40; Ga 3.02 -0.93 0.33; O 1.88 1.65 -2.44", "formation_energy_eV": {"r²SCAN": -0.31, "HSE06": -0.61, "DD-PBE0": -1.16, "HISS": -1.0, "HSE06, relaxed": -0.63}, "notes": ["It came from the search at a single site, whose runs are in that one's record.", "The film doesn't go back once this form is undone, but in r²SCAN stays 0.70 eV over where it began, which could hide a gain of its own."]}, {"hydrogen_is": "a hydroxyl", "hydrogen": [{"nearest_O_Å": 0.969, "next_O_Å": 2.1, "between_those_O_Å": 3.04, "nearest_O's_metals": "Ga at 1.98 Å (5 O), Ga at 2.01 Å (5 O)", "Bader_charge_e": 0.58}], "trapped_electrons": {"in_a_bond_whose_level_is_mixed_with_r²SCAN's_highest_valence_state,_or_lies_under_it": "Ga with 3 O (and gains 0.65 e), Ga with 3 O (and gains 0.59 e)", "closest_of_those_metals": "Ga–Ga at 2.41 Å, against 3.20 in the perfect film"}, "H's_wavenumbers_cm⁻¹": [3648, 1038, 644], "film's_change": {"furthest_move": "O by 3.48 Å", "move_over_0.5_Å": "1 O and 1 Ga", "bonds_broken": "3 Ga–O", "bonds_made": "2 Ga–O"}, "atoms_within_3.5_Å_xyz": "H 0.00 0.00 0.00; O 0.63 -0.67 -0.31; O -0.94 1.80 0.56; O -1.72 -0.24 -1.48; Ga -0.24 -1.38 -1.94; Ga 2.54 -0.04 -0.21; O 1.99 1.62 -0.97; Ga 0.50 2.68 -0.46; O -2.21 -1.56 1.12; Ga -0.07 1.89 2.27; Ga 1.28 -0.07 2.68; O 2.56 -0.76 1.55; O -0.38 2.38 -2.20; O 1.25 -0.81 -2.97; Ga -3.14 -1.09 -0.57; O -0.01 -1.48 3.05; Ga -1.83 1.29 -2.57; Ga -2.77 1.98 0.26; Ga -1.80 -0.96 2.78", "formation_energy_eV": {"r²SCAN": 0.32, "HSE06": 0.15, "DD-PBE0": -0.33, "HISS": -0.08, "HSE06, relaxed": 0.12}, "notes": ["The film doesn't go back once this form is undone, but in r²SCAN stays 3.35 eV over where it began, which could hide a gain of its own."]}, {"hydrogen_is": "a hydroxyl", "hydrogen": [{"nearest_O_Å": 0.968, "next_O_Å": 2.23, "between_those_O_Å": 3.16, "nearest_O's_metals": "Ga at 1.99 Å (5 O), Ga at 2.03 Å (5 O)", "Bader_charge_e": 0.58}], "trapped_electrons": {"of_the_highest_filled_level": "Ga with 3 O has 21% (and gains 0.69 e), Ga with 3 O has 18% (and gains 0.54 e)", "closest_of_those_metals": "Ga–Ga at 2.40 Å, against 3.11 in the perfect film"}, "H's_wavenumbers_cm⁻¹": [3694, 1000, 594], "film's_change": {"furthest_move": "O by 3.61 Å", "move_over_0.5_Å": "1 O", "bonds_broken": "3 Ga–O", "bonds_made": "2 Ga–O"}, "atoms_within_3.5_Å_xyz": "H 0.00 0.00 0.00; O 0.64 -0.64 -0.34; O -1.02 1.93 0.44; O -1.71 -0.16 -1.56; Ga -0.22 -1.33 -1.99; Ga 2.57 0.00 -0.27; O -0.25 0.36 2.68; Ga 0.49 2.67 -0.56; O 1.97 1.63 -1.06; O -2.12 -1.44 1.06; Ga 1.22 -0.83 2.62; Ga -0.29 2.13 2.15; O 2.64 -0.79 1.46; Ga -1.86 -0.57 2.65; Ga -3.09 -1.06 -0.63; O 1.27 -0.76 -3.01; O -0.42 2.44 -2.27; O 1.23 2.81 1.45", "formation_energy_eV": {"r²SCAN": 0.53, "HSE06": 0.38, "DD-PBE0": -0.08, "HISS": 0.22, "HSE06, relaxed": 0.35}, "notes": ["The film doesn't go back once this form is undone, but in r²SCAN stays 1.86 eV over where it began, which could hide a gain of its own."]}, {"hydrogen_is": "a hydroxyl", "hydrogen": [{"nearest_O_Å": 0.963, "next_O_Å": 2.45, "between_those_O_Å": 2.68, "nearest_O's_metals": "Ga at 1.91 Å (3 O), Ga at 2.00 Å (5 O)", "Bader_charge_e": 0.59}], "trapped_electrons": {"of_the_highest_filled_level": "Ga with 4 O has 22% (and gains 0.60 e), Ga with 3 O has 21% (and gains 0.54 e)", "closest_of_those_metals": "Ga–Ga at 2.46 Å, against 2.94 in the perfect film"}, "H's_wavenumbers_cm⁻¹": [3787, 806, 594], "film's_change": {"furthest_move": "O by 1.79 Å", "move_over_0.5_Å": "1 O", "bonds_broken": "2 Ga–O", "bonds_made": "1 Ga–O"}, "atoms_within_3.5_Å_xyz": "H 0.00 0.00 0.00; O 0.80 -0.52 0.08; O -0.11 -0.30 -2.43; O 1.36 1.84 -0.87; Ga 1.20 -1.12 1.85; Ga 2.50 0.43 -0.36; O -2.11 -0.88 1.48; O -1.76 2.22 0.56; O -2.73 -0.16 -1.20; Ga 0.42 1.54 -2.61; Ga -2.50 1.59 -0.97; Ga 1.28 -1.50 -2.51; O 2.98 -0.38 1.32; O -1.23 2.24 -2.15; Ga -0.92 -2.30 2.25; Ga -1.81 -1.16 -2.60; O 2.83 -0.89 -1.70; Ga -3.04 -1.59 0.08; O 0.94 -0.03 3.37", "formation_energy_eV": {"r²SCAN": 0.58, "HSE06": 0.34, "DD-PBE0": -0.16, "HISS": 0.06, "HSE06, relaxed": 0.31}, "notes": ["The film doesn't go back once this form is undone, but in r²SCAN stays 1.13 eV over where it began, which could hide a gain of its own."]}], "that_level_with_the_lower_of_H⁻_and_a_hydroxyl_beside_two_trapped_electrons_eV": {"r²SCAN": 0.06, "HSE06": -0.2, "DD-PBE0": -0.73, "HISS": -0.55, "HSE06, relaxed": -0.23}, "methods_agree_on_that_one's_sign": false, "notes": ["In the search, the defect was undone at 45 minima of charge +1, and the film gained under 0.05 eV at each."], "run_times": ["rough r²SCAN relaxations of a search, in our DFT code, 173 runs (180 to 181 atoms): 132 to 3,079 s each on 4 vCPUs (AMD EPYC, Intel Xeon).", "r²SCAN single points at the search's sites, with the search for lower states, in our DFT code, 5 runs (181 atoms): 44 to 98 s each on one H200.", "r²SCAN relaxation and single point, in our DFT code, 11 runs (180 to 181 atoms): 11 to 24 s each on one H200.", "single points in HSE06, DD-PBE0, HISS, with the search for lower states, in our DFT code, 21 runs (180 to 181 atoms): 35 to 63 s each on one H200.", "HSE06 relaxation and single point, in our DFT code, 11 runs (180 to 181 atoms): 22 to 39 s each on one H200.", "rough r²SCAN relaxations of a search, in our DFT code (180 atoms): 56 s on 8 vCPUs (AMD EPYC).", "single points in r²SCAN, HSE06, DD-PBE0, HISS, with the search for lower states, in our DFT code (180 atoms): 137 s on one H200.", "single points in HSE06, with the search for lower states, in our DFT code (180 atoms): 42 s on one H200.", "the whole cell's rough r²SCAN force constants, by finite differences, in our DFT code, 16 runs (181 atoms): 111 to 162 s each on one H200.", "r²SCAN saddle search and single point, in our DFT code, 10 runs (181 atoms): 12 to 19 s each on one H200.", "HSE06 saddle search and single point, in our DFT code, 9 runs (181 atoms): 24 to 38 s each on one H200.", "the molecule H₂ in each method, in our DFT code (2 atoms): 47 s on one H200.", "r²SCAN saddle search and single point, in our DFT code, 7 runs (181 atoms): 260 to 515 s each on 8 vCPUs (AMD EPYC, Intel Xeon).", "single points in HSE06, DD-PBE0, HISS, with the search for lower states, in our DFT code, 12 runs (181 atoms): 39 to 72 s each on one H100.", "HSE06 saddle search and single point, in our DFT code, 7 runs (181 atoms): 31 to 53 s each on one H100.", "the whole cell's rough r²SCAN force constants, by finite differences, in our DFT code, 8 runs (181 atoms): 131 to 160 s each on one H100.", "r²SCAN relaxation and single point, in our DFT code, 9 runs (180 to 181 atoms): 197 to 605 s each on 8 vCPUs (AMD EPYC, Intel Xeon).", "HSE06 relaxation and single point, in our DFT code, 5 runs (181 atoms): 25 to 46 s each on one H100.", "r²SCAN force constants by finite differences, in our DFT code, 8 runs (181 atoms): 10 to 20 s each on one H200.", "r²SCAN force constants by finite differences, in our DFT code, 4 runs (181 atoms): 332 to 714 s each on 8 vCPUs (AMD EPYC, Intel Xeon).", "single points in HSE06, DD-PBE0, HISS, with the search for lower states, in our DFT code (181 atoms): 754 s on 16 vCPUs (AMD EPYC).", "HSE06 relaxation and single point, in our DFT code (181 atoms): 890 s on 16 vCPUs (Intel Xeon)."]}